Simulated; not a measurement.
{"formula": "SrNiGe3", "space_group": "I4mm", "property": "surface energy and work function", "of": {"face": "(1 0 0)", "termination": "SrNiGe3, with SrNiGe3 at 2.18 Å beneath it as cut"}, "method": {"name": "r²SCAN on a slab", "program": "dft", "known_error": "In our r²SCAN tests, work functions were 0.2 eV too low on average and up to 0.7 (37 faces of 16 crystals), and five elements' mean surface energies within 21% of measurement; compounds' are untested."}, "notes": ["The slab has no spin, so any moment that Ni would take up at the face is left out.", "The surface stress is rough: in our test on one face of a metal, it went from 0.8 to 1.9 N/m with the mesh and the thickness.", "The cut breaks 18.4 Sr–Ge (3.20 to 3.32 Å), 9.2 Sr–Ni (3.44 Å), 4.6 Ge–Ge (2.72 Å) and 4.6 Ni–Ge (2.40 Å) bonds per nm², for the two new faces together.", "The slab is bare and stoichiometric. A learned potential (PET-OMat) chose its cut and starting positions, from which r²SCAN relaxed it. A reconstruction may have been missed, and no other thickness was tried."], "structure": {"cell": {"a": 4.364, "c": 9.976}, "sites": [["Sr", "2a", 0, 0, 0], ["Ni", "2a", 0, 0, 0.3484], ["Ge", "2a", 0, 0, 0.586], ["Ge", "4b", 0, 0.5, 0.249]], "relaxed_in": "r²SCAN", "starting_structure": "a calculated one from the Open Quantum Materials Database", "slab": {"atoms": 30, "thickness_A": 13.1, "surface_cell": {"a": 4.36, "b": 9.98, "gamma": 90.0}}}, "values": {"surface_energy_J_per_m2": 0.8, "work_function_eV": 3.77, "tensile_surface_stress_averaged_over_directions_N_per_m": 1.7, "outer_atoms_move_out_from_slab_middle_A": {"Sr": 0.05, "Ni": -0.25, "Ge": {"least": -0.06, "greatest": 0.09}}}, "ground_state": {"method": "r²SCAN", "program": "dft", "energy_above_hull_meV_per_atom": 0, "magnetic_order": "none"}, "run_times": {"this_property": ["The learned potential PET-OMat, first guess at the structure, which DFT may not use (5 atoms): 7 s on 4 vCPUs (Intel Xeon).", "The learned potential PET-OMat, screening and relaxations of candidate slabs, 3 runs (at most 112 atoms): from 31 s (1 face) to 1.9 min (12 faces) on 16 vCPUs (AMD EPYC), summing to 3.0 min.", "r²SCAN relaxation in a fixed cell, 5 runs (cell with vacuum): from 16 s (15 atoms, 81 k-points, 5 steps) to 2.8 min (40 atoms, 35 k-points, 5 steps) on 16 vCPUs, summing to 7.4 min.", "r²SCAN single point, 6 runs: from 33 s (10 atoms, 1,053 k-points) to 2.9 min (40 atoms, 70 k-points, cell with vacuum) on 16 vCPUs (AMD EPYC), summing to 7.7 min.", "r²SCAN single point, 4 runs: from 23 s (5 atoms, 13×13×13 k-mesh) to 76 s (5 atoms, 2,873 k-points) on 4 vCPUs (AMD EPYC), summing to 3.5 min.", "Together these used 5.1 vCPU-hours.", "These runs were for 5 cuts of its faces together."]}}